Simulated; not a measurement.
{"formula": "YInSeS", "space_group": "P-6m2", "property": "refractive index and optical absorption", "method": {"name": "r²SCAN+rVV10 by independent particles, moved to HSE06's gap, without excitons, local fields, phonons or spin–orbit coupling", "program": "dft", "known_error": "In our tests on 54 crystals with direct gaps over 1.2 eV, it missed the refractive index measured below the gap by 3% on average, while Abbe numbers were about a quarter too high, and absorption near the edge was often only half the measured."}, "notes": ["The onsets share the error of HSE06's gap. In our tests on 150 semiconductors to which it gave 1 to 4 eV, HSE06 missed the measured gap by 0.3 eV on average, and was up to about 1 eV too narrow in ionic ones."], "caution": "Some of these results are doubtful; see the notes after them.", "structure": {"cell": {"a": 4.017, "c": 15.207}, "sites": [["Y", "2g", 0, 0, 0.2426], ["In", "1c", "1/3", "2/3", 0], ["In", "1f", "2/3", "1/3", 0.5], ["Se", "2h", "1/3", "2/3", 0.3517], ["S", "2i", "2/3", "1/3", 0.1453]], "relaxed_in": "r²SCAN+rVV10", "starting_structure": "a calculated one from the Open Quantum Materials Database"}, "values": {"refractive_index_at_long_wavelengths": 2.83, "electronic_permittivity": 8.02, "refractive_index_at_589_nm": 3.19, "refractive_index_at_589_nm_by_polarisation": {"across c": 3.13, "along c": 3.3}, "birefringence_at_long_wavelengths": 0.135, "birefringence_at_589_nm": 0.169, "abbe_number": null, "onset_of_direct_absorption_at_1_per_μm_eV": 2.49, "onset_above_band_gap_eV": 1.27, "onset_of_direct_absorption_at_10_per_μm_eV": 2.86, "direct_absorption_at_589_nm_per_μm": 0, "efficiency_of_an_ideal_solar_cell_0.5_μm_thick_by_direct_absorption_percent": 5.3}, "ground_state": {"method": "r²SCAN+rVV10", "program": "dft", "energy_above_hull_meV_per_atom": 73, "magnetic_order": "none"}, "notes_on_the_results": {"notes": ["Every transition is moved up by 0.34 eV, which makes the least direct gap 2.36 eV, as in HSE06. The band gap in HSE06 is 1.22 eV, and without phonons nothing is absorbed between the two.", "The transition across r²SCAN+rVV10's least direct gap, at M, is weak: its Kane energy 2|p|²/m is 0.01 eV, as a mean over polarisations (0.02 across c and 0.00 along c). The first transition at that point whose mean Kane energy is 1 eV or more lies 0.50 eV higher.", "Some polarisation reaches 1 per μm at 2.46 eV, and at 2.57 eV all of them do, a spread of 0.11 eV. By axis, it is first reached at 2.46 eV across c and 2.57 eV along c.", "Up to 9 eV, the mean ε₂, smoothed by 0.1 eV, has peaks of 16 at 4.1 eV and 17 at 4.8 eV.", "The mean index rises by 0.4520 from 656 to 486 nm, for an Abbe number of 4.8, which doesn't count, since the crystal absorbs at or near those wavelengths.", "Sunlight (AM1.5G) offers 38.8 mA/cm² above the band gap of 1.22 eV, of which a film 500 nm thick on a mirror, with no reflection at its front, absorbs 6.6 by direct transitions. With only the radiative loss of a perfect absorber with that gap, a film's efficiency would be 5.3%. With so indirect a gap a real film also absorbs with a phonon's help, as silicon does, and could be far more efficient.", "Spin–orbit coupling, which is left out, narrows the band gap by 0.06 eV, and may move the onsets by as much.", "The remaining notes are on the crystal's structure and ground state.", "At its size, the gap in r²SCAN+rVV10 is typically 20 to 40% too narrow, by our tests, and can be under half the real one."]}, "run_times": {"this_property": ["HSE06 single point with band energies (8 atoms, 98 k-points, bands at 5 k-points): 21 s on 16 vCPUs (AMD EPYC).", "r²SCAN+rVV10 single point with independent-particle optics, 2 runs (8 atoms, 243 k-points): 30 s (1 k-point for the optics, 25 empty bands) and 5.6 min (49 empty bands, k·p interpolation between the k-points) on 4 vCPUs (AMD EPYC).", "Together these used 30 vCPU-minutes."]}}